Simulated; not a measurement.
{"formula": "Ta2Ni0.5Si0.5", "space_group": "I4/mcm", "property": "random alloy", "of": {"alloy": "Ta2Ni1-xSix", "x": 0.5}, "method": {"name": "r²SCAN on a special quasirandom cell of 60 atoms, at 0 K and without the entropy of mixing", "program": "The DFT code, and icet 4.0 for the arrangement", "known_error": "We have no test on such alloys, and in our tests on eight alloys of two metals, the mixing energy missed the measured or fitted one by 17 meV per atom on average, and by 48 in Cu–Au."}, "notes": ["The distances are means over each shared site's 10 nearest atoms.", "The formation energy is relative to bcc Ta, ferromagnetic fcc Ni and diamond Si."], "values": {"mixing_energy_meV_per_atom": -33.8, "interaction_parameter_eV_per_shared_site": -0.406, "formation_energy_eV_per_atom": -0.466, "density_g_per_cm3": 14.24, "volume_Å3_per_atom": 15.75, "volume_above_vegards_law_percent": 0.1, "mean_nearest_neighbour_distances_Å": {"Ta–Ni": 2.62, "Ta–Si": 2.65, "Ni–Ni": 2.44, "Ni–Si": 2.43, "Si–Si": 2.56}}, "structure": {"cell": {"a": 6.192, "c": 4.93}, "sites": [["Ta", "8h", 0.1593, 0.6593, 0], [{"Ni": 0.5, "Si": 0.5}, "4a", 0, 0, 0.25]], "relaxed_in": "r²SCAN", "starting_structure": "one between the relaxed Ta2Ni and Ta2Si, both begun in the structure of Ta2Ni, which is a measured one from the Crystallography Open Database"}, "ground_state": {"method": "r²SCAN", "program": "dft", "energy_above_hull_meV_per_atom": 29}, "notes_on_the_results": {"notes": ["Among measured and predicted phases the hull is of Ta4NiSi (I422), and lies 63 meV per atom below the end members in this structure, from which the mixing energy is taken.", "The mixing energy takes the end members on the cell's own k-points, and would be −33.6 meV per atom with them on their usual meshes. In our tests on small cells of metals, the k-points left errors of up to 4 meV per atom in the mixing energy.", "Neither end member was found to have moments, and the cell was calculated without spin. Another cell, which was started with parallel spins on Ni, gave a mixing energy of −33.8 meV per atom, at x = 0.5.", "The structure is the supercell's average, in Ta2Ni's symmetry, and the atoms lie up to 0.10 Å from its sites. A learned potential took the relaxation's first steps, and DFT finished it.", "The crystal lies 29 meV per atom above another structure of this formula, one from OQMD in space group I422. That structure has a formation energy of −0.495 eV per atom and 15.8 Å³ per atom, and is listed with 6 atoms in its primitive cell. On its own mesh of k-points, that structure's gap is zero in r²SCAN."]}, "run_times": {"this_property": ["r²SCAN single point, 21 runs: from 4 s (6 atoms, 7×7×7 k-mesh, light settings) to 19 s (6 atoms, 320 k-points, spin-polarised, light settings) on 4 vCPUs (AMD EPYC), summing to 3.6 min.", "r²SCAN single point, 4 runs: from 14 s (6 atoms, 1,000 k-points) to 4.0 min (60 atoms, 100 k-points) on 16 vCPUs (AMD EPYC), summing to 8.4 min.", "r²SCAN relaxation, 2 runs (6 atoms, 5 steps): 10 s (360 k-points) and 11 s (8×8×8 k-mesh) on 4 vCPUs (AMD EPYC).", "r²SCAN relaxation, 4 runs: from 7 s (6 atoms, 10×10×10 k-mesh, 4 steps) to 7.2 min (60 atoms, 48 k-points, spin-polarised, 5 steps) on 16 vCPUs (AMD EPYC), summing to 17 min.", "r²SCAN single point with band energies, 2 runs (6 atoms, 8×8×8 k-mesh): 8 s (bands at 216 k-points) and 11 s (bands at 248 k-points) on 4 vCPUs (AMD EPYC).", "r²SCAN single point with density of states (6 atoms, 6×6×6 k-mesh, 12×12×12 k-mesh for the density of states): 7 s on 4 vCPUs (AMD EPYC).", "r²SCAN+SOC single point with density of states (6 atoms, 6×6×6 k-mesh, 12×12×12 k-mesh for the density of states): 12 s on 16 vCPUs (AMD EPYC).", "The learned potential PET-MAD, first guess at the structure, which DFT may not use (6 atoms): 13 s on 4 vCPUs (AMD EPYC).", "The learned potential PET-OMat, relaxations of the shaken end members, with the choice of their supercell (60 atoms): 17 s on 4 vCPUs (AMD EPYC).", "icet and the learned potential PET-OMat, search for a special quasirandom structure, and its relaxation to start DFT from (60 atoms): 21 s on 4 vCPUs (AMD EPYC).", "Together these used 7.2 vCPU-hours.", "Of these, the runs added for a random alloy's supercell (methods run: r²SCAN, a learned potential) used 7.1 vCPU-hours.", "A calculation may also rest on runs that weren't added for it.", "Its runs, timed or not, include those on its pure end members."]}}